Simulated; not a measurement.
{"series": "Ti(C2H4)I3* → TiI3* + C2H4*, on the clean faces of conductors", "what_changes": "the face", "about": "These values are gathered from the members' own records, and the series may have further members that aren't given here. A pair of members is compared in the methods that have both. The methods disagree on it if two put it in opposite orders, each by more than any stated margin, and it's otherwise too close to tell if one is within that margin. Signs are counted likewise. A percentage is null where the mean size is within the margin. Agreement between methods doesn't show that they're right.", "quantities": [{"quantity": "the reaction's energy, in eV", "methods_and_checks": ["Plane-wave PAW DFT. rev-vdW-DF2 made the structures and vibrations, from starts that learned potentials proposed, and r²SCAN+rVV10, optB88-vdW and RPBE are single points on those structures. optB88-vdW is close kin to rev-vdW-DF2, so their agreement shows little, and RPBE has no dispersion, so it binds large fragments too weakly. A star marks what is adsorbed. Each fragment is alone in its cell on a clean face, where a film that grows is crowded and rough. Energies are electronic, with no zero-point energy unless they say so. Against 9 binding energies of H, O and small molecules on Ru, Rh and Ir, derived from measurements, the mean absolute error was 0.33 eV (29% of the mean size) in rev-vdW-DF2, 0.49 (43%) in r²SCAN+rVV10, 0.33 (29%) in optB88-vdW and 0.29 (25%) in RPBE. In rev-vdW-DF2, all of them were too strong. RPBE's error is mostly that of NH₃ and two alkanes, which it binds too weakly or not at all. In rev-vdW-DF2, 7 differences between them of over 0.2 eV (0.61 on average) were 25% off, and 100% had the right sign. So rev-vdW-DF2 missed our pass mark (0.2 eV and 25%, with differences under 50% off and 85% right in sign). Trends between faces are barely tested. No measured case had a halogen, a precursor or a large ligand, or was on Mo or a compound. In all 26 whole reactions that were checked against tabulated enthalpies (of metal halides, carbonyls and RuO₄), all four methods put the way from the gaseous precursor to the film too far uphill, by a mean 1.6 to 1.9 eV a molecule (47% to 57% of the mean size). Their spread doesn't show this error, and how it's shared among the steps is unknown."], "members": [{"member": "Al₃Ti(110)", "note": "Ti(C2H4)I3* has a moment in r²SCAN+rVV10 that differs from rev-vdW-DF2's by over 2 μB, so that energy may include the slab's own magnetism.", "rev-vdW-DF2": 0.24, "r²SCAN+rVV10": 0.27, "optB88-vdW": 0.23, "RPBE": 0.18}, {"member": "γ-TiAl(110)", "rev-vdW-DF2": 0.31, "r²SCAN+rVV10": 0.31, "optB88-vdW": 0.41, "RPBE": 0.44}], "agreement": {"margin": 0.05, "all methods but RPBE": {"on_each_member's_sign": {"agree": 2, "disagree": 0}, "on_each_pair's_order": {"agree": 0, "disagree": 0, "too_close_to_tell": 1}}, "all methods": {"on_each_member's_sign": {"agree": 2, "disagree": 0}, "on_each_pair's_order": {"agree": 0, "disagree": 0, "too_close_to_tell": 1}}, "r²SCAN+rVV10 against rev-vdW-DF2": {"on_each_member's_sign": {"agree": 2, "disagree": 0}, "on_each_pair's_order": {"agree": 0, "disagree": 0, "too_close_to_tell": 1}, "mean_difference": 0.015, "mean_absolute_difference_as_percent_of_the_mean_size": 5.5, "mean_absolute_difference_in_changes_between_members_as_percent_of_their_mean_size": 42.9}, "optB88-vdW against rev-vdW-DF2": {"on_each_member's_sign": {"agree": 2, "disagree": 0}, "on_each_pair's_order": {"agree": 1, "disagree": 0}, "mean_difference": 0.045, "mean_absolute_difference_as_percent_of_the_mean_size": 20.0, "mean_absolute_difference_in_changes_between_members_as_percent_of_their_mean_size": 157.1}, "RPBE against rev-vdW-DF2": {"on_each_member's_sign": {"agree": 2, "disagree": 0}, "on_each_pair's_order": {"agree": 1, "disagree": 0}, "mean_difference": 0.035, "mean_absolute_difference_as_percent_of_the_mean_size": 34.5, "mean_absolute_difference_in_changes_between_members_as_percent_of_their_mean_size": 271.4}}}, {"quantity": "the barrier, as the rise from the reactants to the highest of them, the top and the products, in eV", "methods_and_checks": ["Plane-wave PAW DFT. rev-vdW-DF2 made the structures and vibrations, from starts that learned potentials proposed, and r²SCAN+rVV10, optB88-vdW and RPBE are single points on those structures. optB88-vdW is close kin to rev-vdW-DF2, so their agreement shows little, and RPBE has no dispersion, so it binds large fragments too weakly. A star marks what is adsorbed. Each fragment is alone in its cell on a clean face, where a film that grows is crowded and rough. Energies are electronic, with no zero-point energy unless they say so. Against 15 barriers of small molecules on Ru, Rh, Ir and NiAl, derived from measurements (three are those of functionals that match molecular beams, one of them RPBE), the mean absolute error was 0.41 eV (46% of the mean size) in rev-vdW-DF2, 0.50 (55%) in r²SCAN+rVV10, 0.35 (39%) in optB88-vdW and 0.16 (18%) in RPBE. On average rev-vdW-DF2 put the 7 from the gas 0.56 eV (77%) too low, the 5 splittings on the surface 0.29 eV (31%) too low and the 3 recombinations 0.28 eV (22%) too high. In rev-vdW-DF2, 29 differences between them of over 0.2 eV (0.87 on average) were 58% off, and 86% had the right sign. So rev-vdW-DF2 missed our pass mark (0.2 eV and 25%, with differences under 50% off and 85% right in sign). RPBE met it. Trends between faces are barely tested. No measured case had a halogen, a precursor or a large ligand, or was on Mo or a silicide. In all 26 whole reactions that were checked against tabulated enthalpies (of metal halides, carbonyls and RuO₄), all four methods put the way from the gaseous precursor to the film too far uphill, by a mean 1.6 to 1.9 eV a molecule (47% to 57% of the mean size). Their spread doesn't show this error, and how it's shared among the steps is unknown."], "members": [{"member": "Al₃Ti(110)", "note": "Ti(C2H4)I3* has a moment in r²SCAN+rVV10 that differs from rev-vdW-DF2's by over 2 μB, so that energy may include the slab's own magnetism. The top has a moment in r²SCAN+rVV10 that differs from rev-vdW-DF2's by over 2 μB, so that energy may include the slab's own magnetism. The top had the program's warning on its electronic state: unconfirmed state.", "rev-vdW-DF2": 0.41, "r²SCAN+rVV10": 0.41, "optB88-vdW": 0.37, "RPBE": 0.33}, {"member": "γ-TiAl(110)", "note": "The top has a moment, but r²SCAN+rVV10 would make the whole slab a magnet. So that method ran without spin, and its energy includes rev-vdW-DF2's change with spin, of -0.00 eV. The top has a moment in RPBE that differs from rev-vdW-DF2's by over 2 μB, so that energy may include the slab's own magnetism.", "rev-vdW-DF2": 0.46, "r²SCAN+rVV10": 0.56, "optB88-vdW": 0.43, "RPBE": 0.44}], "agreement": {"margin": 0.05, "all methods but RPBE": {"on_each_member's_sign": {"agree": 2, "disagree": 0}, "on_each_pair's_order": {"agree": 0, "disagree": 0, "too_close_to_tell": 1}}, "all methods": {"on_each_member's_sign": {"agree": 2, "disagree": 0}, "on_each_pair's_order": {"agree": 0, "disagree": 0, "too_close_to_tell": 1}}, "r²SCAN+rVV10 against rev-vdW-DF2": {"on_each_member's_sign": {"agree": 2, "disagree": 0}, "on_each_pair's_order": {"agree": 0, "disagree": 0, "too_close_to_tell": 1}, "mean_difference": 0.05, "mean_absolute_difference_as_percent_of_the_mean_size": 11.5, "mean_absolute_difference_in_changes_between_members_as_percent_of_their_mean_size": 200.0}, "optB88-vdW against rev-vdW-DF2": {"on_each_member's_sign": {"agree": 2, "disagree": 0}, "on_each_pair's_order": {"agree": 0, "disagree": 0, "too_close_to_tell": 1}, "mean_difference": -0.035, "mean_absolute_difference_as_percent_of_the_mean_size": 8.0, "mean_absolute_difference_in_changes_between_members_as_percent_of_their_mean_size": 20.0}, "RPBE against rev-vdW-DF2": {"on_each_member's_sign": {"agree": 2, "disagree": 0}, "on_each_pair's_order": {"agree": 0, "disagree": 0, "too_close_to_tell": 1}, "mean_difference": -0.05, "mean_absolute_difference_as_percent_of_the_mean_size": 11.5, "mean_absolute_difference_in_changes_between_members_as_percent_of_their_mean_size": 120.0}}}]}